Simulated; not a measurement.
{"formula": "Ba3CrNb2O9", "space_group": "P-3m1", "property": "magnetic moments under pressure", "method": {"name": "r²SCAN+U (U = 1 eV on Cr), from cells of slightly less and more volume with the shape and atoms relaxed, at 0 K", "program": "dft", "known_error": "In our tests of r²SCAN on three strongly magnetic metals, the net moment's fall with pressure was within 12% of the measured one in two of them, but three times too small in YFe₂, and in 29 crystals whose d ln m/d ln V was 1 or more, another meta-GGA found no magnetic order in half, and typically differed by a factor of two in the rest."}, "notes": ["The remaining notes are on the crystal's structure and ground state.", "r²SCAN+U can choose the wrong magnetic order, or give one to a crystal that really has none."], "caution": "The crystal's structure or ground state is in some doubt; see the notes after the results.", "values": {"log_moment_slope_with_log_volume": 0.46, "hydrostatic_bulk_modulus_GPa": 173}, "structure": {"cell": {"a": 5.73, "c": 7.025}, "sites": [["Ba", "1a", 0, 0, 0], ["Ba", "2d", "1/3", "2/3", 0.3371], ["Cr", "1b", 0, 0, 0.5], ["Nb", "2d", "1/3", "2/3", 0.8252], ["O", "3e", 0.5, 0, 0], ["O", "6i", 0.1666, 0.8334, 0.6669]], "relaxed_in": "r²SCAN+U (U = 1 eV on Cr)", "starting_structure": "a calculated one from the Open Quantum Materials Database"}, "ground_state": {"method": "r²SCAN+U", "program": "dft", "energy_above_hull_meV_per_atom": 7, "magnetic_order": "ferromagnetic"}, "notes_on_the_results": {"notes": ["With 2% less and more volume (steps of 0.02 in ln V), and the shape and atoms relaxed, in the same magnetic order, the pressure changes by +3.62 and −3.31 GPa, which is a bulk modulus of 173 GPa. Each 1% of volume changes a by 0.34% and c by 0.33%.", "The integral of the spin density's size, which is 0.26 μB per atom, changes by −0.95% when squeezed and by +0.90% when stretched, so d ln m/d ln V is 0.46. The net moment doesn't change.", "The remaining notes are on the crystal's structure and ground state.", "The lowest calculated mixture of competing phases rests on the fitted energy of Cr, with which that metal's compounds are usually off by 0.1 eV for each of its atoms, and seldom by over 0.3. Alloys and other metal-rich compounds of Cr are left out in r²SCAN+U, and one of them might lower the mixture.", "The Cr ions lie on a symmetry axis and, by a rough count from the net moment, may have their d level partly filled. Uniform strains that split it led to no clearly lower state, but no run started from a Jahn–Teller distortion that alternates from ion to ion. So r²SCAN+U could have missed a gap that needs such a distortion, or an order of the orbitals or charges.", "The ground state's Fermi level lies about 0.7 eV above a gap of about 1.7 eV, with 1 electron between them for every 15 atoms.", "The crystal comes out as a metal with its U, which suits insulators: a U favours moments, and an order of charges or orbitals that would open a gap can be missed."]}, "run_times": {"this_property": ["r²SCAN+U relaxation in a fixed cell, 5 runs (15 atoms, 525 k-points, spin-polarised): from 16 s (1 step) to 41 s (4 steps) on 16 vCPUs (AMD EPYC), summing to 2.4 min."]}}